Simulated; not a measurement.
{"material": "amorphous SiO₂/largely crystalline HfO₂ with an oxide layer of 50% Be and 50% Ho, at 10.9×10¹⁴ cations/cm²", "family": "thinner and thicker dipole layers between amorphous silica and largely crystalline hafnia", "design": {"dopant": "Ho", "codopant": "Be", "share": 50, "cations": 12}, "added_cations_1e14_per_cm2": {"Be": 5.44, "Ho": 5.44}, "method": "Learned potentials made this structure. NEP89 quenched the two films, and PET-MAD relaxed them, and then, with every mass set to 25 u, melted the middle of the stack at 5000 K, held it at 3200 K for 4.5 ps, cooled it to 1400 K in 9 ps and then to 100 K, and relaxed it. r²SCAN in our DFT code at 500 eV (PAW, Γ point, dipole correction) then relaxed it for up to 12 steps, towards 0.12 eV/Å. Atoms tagged 0 stayed where the potentials put them, and those tagged 2 moved as one body. The undoped stacks' and crystalline oxides' values were calculated beforehand in our DFT code, with the same PAW files. A threshold shift is the vacuum step of a blank, which is the same stack with a layer of HfO₂, less this stack's. The learned potential is poor for open 4f shells, so it melted Y in place of Ho, and only the DFT relaxation tells the two apart. There Ho is trivalent, with its 4f electrons held in the core, so their levels are left out of the gap. The blank's layer has as many cations as this one. What HSE06 adds to the blank is taken from a blank with eight. No cell was tested for whether bonds still join the silica to the hafnia.", "check_against_measurements": "At this dose the method failed its check. With La, Al and Y, mean shifts from the blank were 0.37 V off, where predicting no shift gives 0.29, though the three came out in the measured order. From the stack with no layer, which wasn't the check's zero, they were 0.20 V off. The measured values were interpolated or scaled from other doses, and the other elements and quantities are unchecked at this one. No measured shift was compared for Be. No measured shift was compared for Ho.", "limits": "There is no silicon channel, gate metal or fixed charge, and the layer was put at the interface by hand. The potentials have no explicit long-range electrostatics. PET-MAD's energies favour large dipoles more than r²SCAN's do, so it probably exaggerates differences between layers. The slab's free faces can set its gap. The melt's height is fixed by an assumed volume for each oxide, which the added thickness mostly repeats.", "note": "This is one small glass. Its step scatters from glass to glass by 0.6 to 1.2 V, depending on the layer, so only the mean of many is a prediction. A state's shares are as our DFT code divides it among the atoms, and another division would give other shares.", "caution": "Some of these results are doubtful; see the notes after them.", "zero_of_the_shifts": "The blank only adds HfO₂ to HfO₂, which should shift nothing, yet its vacuum step lies 0.41 ± 0.05 V from that of the stack with no layer, for an unknown cause. So the zero of these shifts is unsure by about that much, and those from the blank were mostly more negative than the measured ones. This layer's mean shift is negative from the blank and positive from the stack with no layer, so the calculation doesn't show which way it moves a threshold.", "threshold_shift_of_all_cells_V": {"mean": -0.375, "standard_error": 0.075, "cells": 128, "mean_from_the_stack_with_no_layer": 0.035}, "r2SCAN": {"vacuum_step_hafnia_less_silica_eV": -1.784, "slab_gap_eV": 4.198, "highest_filled_state_shares": {"Si": 0.01, "O": 0.95, "Hf": 0.02, "Be": 0.0, "Ho": 0.02}, "lowest_empty_state_shares": {"Si": 0.0, "O": 0.4, "Hf": 0.6, "Be": 0.0, "Ho": 0.0}, "threshold_shift_V": -0.209, "largest_force_left_eV_per_angstrom": 0.089, "dopants": {"Be": {"effective_coordination_number": 3.18, "oxygen_bond_angstrom": 1.581, "share_of_its_oxygens_on_Si": 0.31, "share_of_its_oxygens_on_Hf": 0.5}, "Ho": {"effective_coordination_number": 5.79, "oxygen_bond_angstrom": 2.289, "share_of_its_oxygens_on_Si": 0.42, "share_of_its_oxygens_on_Hf": 0.54}}, "Si_O_Si_bridges": 42, "oxygens_on_one_Si": 12, "O_O_bonds": 0}, "structure_from_the_learned_potentials": {"cell_angstrom": [10.5, 10.5, 29.0], "elements": "Si Si Si O O Si O Si O O O O O Si O Si O Si O O O Si O O Si O O O O O Si Si Si O Si Si O Si O O O O Si O Si O O O O O Si Si O O O Si Si O O O Si O O Si O O O O O O O O O O Hf O Hf Hf Hf O O Hf O O O O O O Hf Hf O Hf Hf O O Hf Hf O O Hf Hf Hf O O O Hf O Hf O Hf Hf O O O O O Hf O O Hf O O O O O O O O O O Hf O O O O O Hf O O Hf O O O Hf Be Ho O Ho O O O Ho O O Be Be Be O O O O O O Be O O Ho Ho Be O Ho", "tags": "011111111000010101011101111100100011001111100111110000000001000010010111211122221121122112212122121221212111221211121122111121211211222121222221111111111111111111111111111", "positions_angstrom": [[6.223, 4.49, 6.37], [6.345, 4.567, 9.427], [8.314, 2.47, 10.505], [4.121, 3.034, 12.292], [9.962, 4.013, 14.396], [1.121, 5.719, 10.817], [0.83, 4.873, 9.464], [0.538, 5.129, 13.796], [0.412, 5.171, 12.166], [4.187, 0.811, 5.72], [7.568, 8.087, 5.822], [6.368, 3.982, 7.898], [7.666, 4.291, 5.623], [5.161, 7.199, 13.189], [9.73, 7.758, 7.303], [4.708, 1.605, 11.887], [4.166, 2.169, 7.914], [7.539, 2.326, 13.24], [9.373, 4.705, 7.557], [7.277, 3.744, 14.008], [3.861, 0.435, 12.635], [3.13, 9.494, 12.588], [4.89, 8.663, 6.175], [2.262, 9.292, 13.926], [7.596, 8.396, 14.343], [6.96, 6.057, 9.865], [8.108, 7.377, 15.508], [6.671, 9.038, 10.35], [3.679, 10.112, 8.014], [10.27, 10.38, 7.03], [7.247, 10.227, 9.295], [9.988, 9.17, 8.044], [6.169, 7.696, 6.631], [6.127, 0.39, 8.195], [6.226, 7.548, 9.778], [4.251, 5.801, 10.835], [9.416, 6.224, 5.273], [9.2, 7.764, 5.768], [9.528, 3.051, 9.639], [2.7, 5.684, 11.1], [6.754, 7.508, 13.238], [10.273, 9.526, 11.151], [1.012, 8.825, 10.358], [8.571, 9.499, 8.721], [10.389, 3.931, 8.57], [4.691, 7.236, 10.193], [7.829, 0.984, 10.114], [7.064, 3.482, 10.349], [0.714, 7.239, 10.532], [4.333, 8.396, 12.566], [9.216, 4.729, 5.927], [3.746, 9.859, 6.393], [6.428, 7.874, 8.254], [5.076, 3.48, 5.765], [2.205, 9.547, 5.853], [0.645, 10.102, 5.697], [0.906, 2.618, 6.028], [0.977, 9.071, 8.664], [0.717, 1.18, 5.225], [4.779, 4.647, 9.855], [3.995, 2.358, 6.294], [5.842, 6.102, 6.332], [2.51, 2.918, 5.902], [4.596, 0.791, 8.676], [4.649, 1.121, 10.279], [0.59, 2.769, 7.648], [10.373, 3.712, 5.351], [2.359, 9.289, 11.133], [10.183, 8.895, 5.002], [4.56, 6.717, 14.606], [6.242, 1.597, 12.541], [4.976, 5.793, 12.32], [9.738, 4.602, 22.176], [6.28, 8.704, 18.212], [7.828, 4.72, 18.39], [6.157, 3.501, 18.229], [0.989, 0.466, 22.469], [6.238, 8.375, 23.566], [2.734, 3.128, 23.568], [6.238, 9.849, 22.176], [8.173, 3.185, 19.697], [9.832, 1.928, 19.828], [6.238, 1.876, 21.983], [1.048, 0.704, 20.433], [4.345, 8.485, 19.895], [4.486, 1.832, 23.941], [0.988, 1.837, 23.941], [4.47, 0.682, 20.192], [6.228, 2.098, 19.789], [9.738, 3.13, 23.568], [2.739, 9.852, 22.182], [9.869, 6.782, 16.47], [6.235, 3.127, 23.568], [0.187, 6.515, 14.538], [0.988, 7.085, 23.942], [9.741, 8.379, 23.57], [4.442, 9.928, 18.369], [2.738, 1.879, 21.983], [4.331, 5.232, 16.587], [4.488, 0.465, 22.468], [4.486, 5.713, 22.461], [8.016, 9.84, 18.614], [6.241, 7.125, 21.979], [4.543, 5.947, 20.281], [7.984, 1.832, 23.939], [9.651, 7.317, 19.83], [10.214, 2.538, 17.826], [2.737, 1.959, 19.822], [7.989, 7.082, 23.935], [0.987, 5.718, 22.465], [6.219, 7.373, 19.9], [0.984, 4.279, 23.994], [7.995, 0.715, 20.242], [10.048, 0.139, 18.627], [4.457, 3.162, 20.044], [4.486, 4.273, 23.989], [1.087, 4.688, 18.74], [0.961, 6.024, 20.358], [9.744, 1.881, 21.984], [2.739, 8.377, 23.568], [2.658, 6.022, 18.468], [3.79, 8.301, 17.087], [2.44, 0.17, 18.486], [6.221, 0.695, 18.286], [7.986, 4.274, 23.99], [7.911, 5.972, 20.248], [9.74, 9.851, 22.181], [9.091, 8.115, 18.002], [2.701, 3.383, 18.244], [6.237, 4.599, 22.176], [2.658, 7.39, 19.937], [8.371, 0.406, 16.784], [4.489, 7.08, 23.935], [2.737, 7.128, 21.981], [9.749, 7.131, 21.982], [0.998, 8.54, 19.689], [7.987, 5.714, 22.464], [4.252, 0.318, 16.496], [2.735, 4.601, 22.179], [7.988, 0.463, 22.468], [4.49, 9.522, 23.993], [7.986, 9.523, 23.994], [0.99, 9.527, 23.998], [4.436, 4.663, 18.534], [9.881, 0.991, 17.275], [2.021, 10.016, 15.943], [6.247, 6.078, 18.286], [2.54, 6.513, 16.038], [0.88, 5.119, 16.736], [8.798, 9.206, 13.623], [6.47, 9.254, 15.15], [6.346, 0.849, 15.92], [8.07, 1.328, 14.431], [8.684, 2.426, 12.083], [3.851, 1.651, 15.773], [1.037, 10.106, 19.259], [9.072, 0.61, 15.35], [7.972, 8.526, 20.222], [0.032, 0.78, 15.81], [8.359, 4.823, 16.421], [0.946, 8.009, 16.558], [2.064, 4.68, 14.316], [2.419, 1.721, 15.445], [8.434, 4.262, 14.946], [9.743, 5.721, 18.483], [5.021, 2.469, 15.284], [0.843, 2.999, 15.872], [5.72, 7.314, 16.467], [9.529, 9.36, 12.371], [0.946, 3.197, 20.115], [4.37, 4.152, 14.104]]}, "structure_after_r2SCAN": {"cell_angstrom": [10.5, 10.5, 29.0], "elements": "Si Si Si O O Si O Si O O O O O Si O Si O Si O O O Si O O Si O O O O O Si Si Si O Si Si O Si O O O O Si O Si O O O O O Si Si O O O Si Si O O O Si O O Si O O O O O O O O O O Hf O Hf Hf Hf O O Hf O O O O O O Hf Hf O Hf Hf O O Hf Hf O O Hf Hf Hf O O O Hf O Hf O Hf Hf O O O O O Hf O O Hf O O O O O O O O O O Hf O O O O O Hf O O Hf O O O Hf Be Ho O Ho O O O Ho O O Be Be Be O O O O O O Be O O Ho Ho Be O Ho", "tags": "011111111000010101011101111100100011001111100111110000000001000010010111211122221121122112212122121221212111221211121122111121211211222121222221111111111111111111111111111", "positions_angstrom": [[6.223, 4.49, 6.37], [6.311, 4.567, 9.415], [8.286, 2.48, 10.471], [4.02, 2.952, 12.196], [9.795, 3.89, 14.147], [1.084, 5.719, 10.717], [0.886, 4.902, 9.342], [0.439, 4.961, 13.589], [0.325, 5.047, 11.968], [4.187, 0.811, 5.72], [7.568, 8.087, 5.822], [6.368, 3.982, 7.898], [7.666, 4.291, 5.623], [5.124, 7.106, 13.015], [9.73, 7.758, 7.303], [4.584, 1.511, 11.849], [4.166, 2.169, 7.914], [7.386, 2.227, 13.134], [9.373, 4.705, 7.557], [7.049, 3.668, 13.832], [3.735, 0.355, 12.621], [3.067, 9.389, 12.51], [4.89, 8.663, 6.175], [2.144, 9.08, 13.784], [7.46, 8.283, 14.198], [6.915, 6.053, 9.877], [7.992, 7.184, 15.249], [6.66, 9.039, 10.342], [3.679, 10.112, 8.014], [10.27, 10.38, 7.03], [7.24, 10.222, 9.278], [9.988, 9.17, 8.044], [6.169, 7.696, 6.631], [6.127, 0.39, 8.195], [6.2, 7.552, 9.767], [4.192, 5.794, 10.703], [9.416, 6.224, 5.273], [9.2, 7.764, 5.768], [9.532, 3.098, 9.674], [2.652, 5.739, 11.04], [6.723, 7.461, 12.988], [10.246, 9.512, 11.186], [0.959, 8.803, 10.341], [8.571, 9.499, 8.721], [10.389, 3.931, 8.57], [4.641, 7.239, 10.09], [7.839, 0.998, 10.049], [7.024, 3.48, 10.342], [0.607, 7.228, 10.499], [4.303, 8.338, 12.466], [9.216, 4.729, 5.927], [3.746, 9.859, 6.393], [6.428, 7.874, 8.254], [5.076, 3.48, 5.765], [2.205, 9.547, 5.853], [0.645, 10.102, 5.697], [0.906, 2.618, 6.028], [0.977, 9.071, 8.664], [0.717, 1.18, 5.225], [4.717, 4.632, 9.74], [3.995, 2.358, 6.294], [5.842, 6.102, 6.332], [2.51, 2.918, 5.902], [4.596, 0.791, 8.676], [4.57, 1.036, 10.267], [0.59, 2.769, 7.648], [10.373, 3.712, 5.351], [2.335, 9.23, 11.051], [10.183, 8.895, 5.002], [4.507, 6.546, 14.394], [6.129, 1.455, 12.444], [4.969, 5.717, 12.145], [9.542, 4.247, 21.849], [6.098, 8.396, 17.946], [7.653, 4.418, 18.127], [5.992, 3.187, 17.922], [0.793, 0.112, 22.142], [6.042, 8.021, 23.239], [2.538, 2.774, 23.241], [6.042, 9.494, 21.85], [7.982, 2.852, 19.41], [9.639, 1.588, 19.489], [6.041, 1.522, 21.656], [0.851, 0.359, 20.11], [4.158, 8.151, 19.597], [4.29, 1.478, 23.614], [0.792, 1.482, 23.614], [4.279, 0.344, 19.874], [6.053, 1.779, 19.478], [9.541, 2.776, 23.242], [2.543, 9.497, 21.856], [9.718, 6.516, 16.226], [6.038, 2.773, 23.241], [0.112, 6.359, 14.324], [0.792, 6.73, 23.615], [9.545, 8.025, 23.243], [4.273, 9.611, 18.053], [2.542, 1.525, 21.656], [4.183, 4.955, 16.271], [4.291, 0.111, 22.141], [4.289, 5.359, 22.135], [7.835, 9.512, 18.305], [6.045, 6.771, 21.652], [4.335, 5.603, 19.964], [7.787, 1.478, 23.613], [9.483, 7.002, 19.541], [9.935, 2.21, 17.476], [2.546, 1.619, 19.496], [7.792, 6.728, 23.608], [0.791, 5.364, 22.139], [6.028, 7.056, 19.603], [0.788, 3.925, 23.668], [7.812, 0.377, 19.928], [9.874, -0.192, 18.293], [4.271, 2.817, 19.714], [4.29, 3.919, 23.662], [0.92, 4.372, 18.424], [0.806, 5.683, 20.046], [9.548, 1.527, 21.658], [2.542, 8.023, 23.241], [2.49, 5.703, 18.13], [3.649, 7.978, 16.831], [2.241, -0.184, 18.173], [6.054, 0.392, 17.977], [7.79, 3.92, 23.664], [7.715, 5.627, 19.941], [9.544, 9.497, 21.855], [8.905, 7.789, 17.727], [2.521, 3.059, 17.943], [6.041, 4.244, 21.849], [2.481, 7.06, 19.614], [8.183, -0.032, 16.46], [4.293, 6.726, 23.608], [2.54, 6.774, 21.654], [9.552, 6.776, 21.655], [0.802, 8.209, 19.407], [7.79, 5.359, 22.137], [4.066, 0.054, 16.225], [2.538, 4.247, 21.853], [7.791, 0.109, 22.142], [4.294, 9.168, 23.666], [7.79, 9.169, 23.667], [0.794, 9.173, 23.671], [4.254, 4.33, 18.209], [9.637, 0.634, 16.914], [1.807, 9.79, 15.762], [6.056, 5.762, 18.003], [2.36, 6.262, 15.783], [0.691, 4.809, 16.447], [8.681, 9.296, 13.679], [6.266, 9.045, 14.977], [6.163, 0.651, 15.71], [7.907, 1.273, 14.349], [8.597, 2.356, 12.054], [3.649, 1.398, 15.5], [0.838, 9.765, 18.941], [8.87, 0.159, 14.943], [7.792, 8.185, 19.931], [-0.175, 0.453, 15.483], [8.18, 4.654, 16.168], [0.808, 7.727, 16.392], [1.948, 4.502, 14.102], [2.196, 1.47, 15.272], [8.271, 4.14, 14.702], [9.576, 5.406, 18.222], [4.82, 2.253, 15.078], [0.564, 2.686, 15.561], [5.571, 7.029, 16.237], [9.484, 9.384, 12.396], [0.743, 2.849, 19.768], [4.332, 4.038, 13.997]]}, "notes_on_the_results": {"known_limit": "Where our DFT code holds a lanthanide's 4f shell in the core, it uses pslibrary's PAW files with an added f projector. That projector was set by agreement with VASP, so a repeat in VASP isn't wholly independent. "}, "run_times": ["melt and quench of 2 cells with the learned potential PET-MAD, 64 runs (171 atoms): 2,297 to 5,352 s each on 4 vCPUs (AMD EPYC, Intel Xeon).", "r²SCAN relaxation in our DFT code, 128 runs (171 atoms): 134 to 730 s each on 16 vCPUs (AMD EPYC, Intel Xeon).", "HSE06 single point in our DFT code, 4 runs (171 atoms): 404 to 484 s each on 16 vCPUs (AMD EPYC)."]}